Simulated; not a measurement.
{"formula": "Nb2Pd9Sb", "space_group": "P4/mmm", "property": "plasma frequency and Fermi velocity", "method": {"name": "r²SCAN", "program": "The DFT code and BoltzTraP2 26.3.1", "known_error": "In our tests on 28 metals, its plasma frequencies missed the measured ones by 13% in the median and were mostly too high, most of all in the magnets Fe and FeSn, at 1.7 and 2.6 times the measured."}, "notes": ["BoltzTraP2 interpolated the bands from 702 irreducible k-points. The sums over the Fermi surface are at 300 K, without spin–orbit coupling. The plasma frequency is Drude's, unscreened. All electrons are taken to have one mean free path λ, which isn't calculated. Correlations that make electrons heavier are left out."], "values": {"plasma_frequency_eV": 2.55, "rms_fermi_velocity_1e5_m_per_s": 2.9, "resistivity_times_mean_free_path_1e-16_ohm_m2": 25.4, "lowest_plasma_frequency_eV": 1.83, "highest_plasma_frequency_eV": 2.84, "resistivity_times_mean_free_path_along_best_axis_1e-16_ohm_m2": 20.7, "resistivity_times_mean_free_path_along_worst_axis_1e-16_ohm_m2": 46.4}, "structure": {"cell": {"a": 3.958, "c": 12.036}, "sites": [["Nb", "2g", 0, 0, 0.3313], ["Pd", "1c", 0.5, 0.5, 0], ["Pd", "2e", 0, 0.5, 0.5], ["Pd", "2h", 0.5, 0.5, 0.3409], ["Pd", "4i", 0, 0.5, 0.1802], ["Sb", "1a", 0, 0, 0]], "relaxed_in": "r²SCAN", "starting_structure": "a calculated one from the Alexandria database"}, "ground_state": {"method": "r²SCAN", "program": "dft", "energy_above_hull_meV_per_atom": 63, "magnetic_order": "none"}, "notes_on_the_results": {"notes": ["The plasma frequency is 2.84 eV in the ab plane and 1.83 along c, with a root mean square of 2.55. On their own k-mesh, these sums have 0.47 states per eV and atom at the Fermi level.", "The resistivity times λ is 20.7 × 10⁻¹⁶ Ω m² in the ab plane and 46.4 along c, with a harmonic mean of 25.4."]}, "run_times": {"this_property": ["r²SCAN single point with band energies (12 atoms, 256 k-points, bands at 56 k-points): 44 s on 4 vCPUs (Intel Xeon).", "r²SCAN single point with band energies, 6 runs (12 atoms, 256 k-points): from 10 s (bands at 126 k-points) to 41 s (bands at 320 k-points) on 16 vCPUs, summing to 2.1 min.", "BoltzTraP2, band interpolation and Boltzmann transport, 4 runs (12 atoms, 7 bands): from 4 s (56 irreducible k-points) to 8 s (702 irreducible k-points) on 4 vCPUs (AMD EPYC), summing to 21 s.", "Together these used 38 vCPU-minutes."]}}